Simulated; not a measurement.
{"formula": "Mo2SbO8", "space_group": "P-3m1", "property": "a calculation that gave no result", "of": {"calculation": "the spins' linear response", "settings": {"transition": "Curie", "functional": "r2SCAN"}}, "method": {"name": "the spins' linear response, for the crystal as relaxed in r²SCAN+U+rVV10 (U = 2.7 eV on Mo)", "program": "dft"}, "notes": ["The remaining notes are on the crystal's structure and ground state.", "r²SCAN+U+rVV10 can choose the wrong magnetic order, or give one to a crystal that really has none."], "caution": "The crystal's structure or ground state is in some doubt; see the notes after the results.", "structure": {"cell": {"a": 5.858, "c": 5.744}, "sites": [["Mo", "2d", "1/3", "2/3", 0.3045], ["Sb", "1a", 0, 0, 0], ["O", "2d", "1/3", "2/3", 0.6], ["O", "6i", 0.1652, 0.8348, 0.2061]], "relaxed_in": "r²SCAN+U+rVV10 (U = 2.7 eV on Mo)", "starting_structure": "a calculated one from the Alexandria database"}, "ground_state": {"method": "r²SCAN+U+rVV10", "program": "dft", "energy_above_hull_meV_per_atom": 161, "magnetic_order": "ferromagnetic", "kind_of_order_is_decided_in_this_method": false}, "notes_on_the_results": {"notes": ["The calculation in r²SCAN gave no ordering temperature. The response leaves out the U with which the crystal was relaxed. In this calculation the moments die, so there is nothing to couple.", "The remaining notes are on the crystal's structure and ground state.", "The magnetic order is undecided, since the lowest states are too close to rank with confidence.", "The crystal comes out as a metal with its U, which suits insulators: a U favours moments, and an order of charges or orbitals that would open a gap can be missed."]}, "run_times": {"this_calculation": ["r²SCAN single point (11 atoms, 5×5×5 k-mesh, spin-polarised, light settings): 15 s on 4 vCPUs (Intel Xeon)."]}}